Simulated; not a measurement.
{"step": "Ru(acac)2* + H* → Ru(acac)* + Hacac*", "abbreviations": {"Hacac": "acetylacetone (enol), C5H8O2", "acac": "acetylacetonate, C5H7O2"}, "face": "RuAl(110)", "about": "Part of a network of reactions for the thermal atomic layer deposition of RuAl on itself. The slab was cut from the crystal at rev-vdW-DF2's lattice (a = 2.993 Å), and is 6.3 Å thick, with its lowest 50% of atoms held and Al and Ru outermost. In rev-vdW-DF2 its surface energy is 42% above that of the lowest face that was tried, (100), at chemical potentials midway between those of the film's equilibria with its two neighbouring solids. In rev-vdW-DF2's tests of this slab with Cl, CO and an adatom, a finer k-mesh than the energies' moved an energy of adsorption by up to 0.007 eV (0.4%), a wider cell (where the site was the same) by 0.01 eV (0.6%), and more held layers by 0.05 eV (2.7%), where the percentages are of those energies' mean size. The clean slab has no moment in rev-vdW-DF2, but r²SCAN+rVV10 has a magnetic state that is 1 meV an atom lower, which isn't used.", "method": "Plane-wave PAW DFT in our DFT code. rev-vdW-DF2 made the structures and vibrations, from starts that learned potentials proposed, and r²SCAN+rVV10, optB88-vdW and RPBE are single points on those structures. optB88-vdW is close kin to rev-vdW-DF2, so their agreement shows little, and RPBE has no dispersion, so it binds large fragments too weakly. A star marks what is adsorbed. Each fragment is alone in its cell on a clean face, where a film that grows is crowded and rough. Energies are electronic, with no zero-point energy unless they say so. The slab is Al56Ru56, with its lowest 56 atoms held, in a cell of 1.77 nm² by 27.5 Å, with a dipole correction. Its k-mesh is 2×2 shifted for structures and 3×3 shifted for energies, which are extrapolated from a Gaussian smearing of 0.2 eV. Each energy had a search for lower electronic states. rev-vdW-DF2's also tested for a magnet, and the other methods have spin only where it found one. Wavenumbers are with the slab held still, so by the reduced mass the stretch of a bond to one of its atoms is too low, by up to about half where that atom is much the lighter. Reactants and products are each at their lowest found, and apart, from runs that aren't among those timed here. Atoms count as bonded within 1.22 times the sum of their covalent radii plus 0.1 Å, and hollows of different stacking aren't told apart.", "search": "The learned potential PET-MAD began 64 scans, and refined the lowest, which it also tried at 24 other places. Another learned potential climbed from 32 copies of the lowest tops. DFT tried 2 of the lowest paths, and a lower one may exist. Moves between sites and conformers are taken to be faster than the step. One calculator jumped between all these structures, which is the likely cause of any warning on its trajectory's energy.", "known_errors": ["Against 15 barriers of small molecules on Ru, Rh, Ir and NiAl, derived from measurements (three are those of functionals that match molecular beams, one of them RPBE), the mean absolute error was 0.41 eV (46% of the mean size) in rev-vdW-DF2, 0.50 (55%) in r²SCAN+rVV10, 0.35 (39%) in optB88-vdW and 0.16 (18%) in RPBE. On average rev-vdW-DF2 put the 7 from the gas 0.56 eV (77%) too low, the 5 splittings on the surface 0.29 eV (31%) too low and the 3 recombinations 0.28 eV (22%) too high. In rev-vdW-DF2, 29 differences between them of over 0.2 eV (0.87 on average) were 58% off, and 86% had the right sign. So rev-vdW-DF2 missed our pass mark (0.2 eV and 25%, with differences under 50% off and 85% right in sign). RPBE met it. Trends between faces are barely tested. No measured case had a halogen, a precursor or a large ligand, or was on Mo or a silicide.", "In all 26 whole reactions that were checked against tabulated enthalpies (of metal halides, carbonyls and RuO₄), all four methods put the way from the gaseous precursor to the film too far uphill, by a mean 1.6 to 1.9 eV a molecule (47% to 57% of the mean size). Their spread doesn't show this error, and how it's shared among the steps is unknown.", "A random 162 steps were searched again on PET-MAD alone, about three times as hard and from another seed. In rev-vdW-DF2 its top was over 0.1 eV lower (about 14% of a typical barrier) in 24, and that much higher in 11. Only 10 of the lower ones were converged saddles that lead to the products, and those were at most 0.5 eV lower.", "As a test of the program alone, VASP made r²SCAN+rVV10 single points on the same structures for 1099 steps of smaller fragments without spin. Its barriers differed from our DFT code's by a mean 0.004 eV (0.6% of their mean size), and by at most 0.03."], "outcome": "The top is a saddle that was converged on DFT's forces, with a negative curvature along its mode. DFT relaxations from its two sides gave the structures before and after it. Those could stop at 0.05 eV/Å, so either may be a shelf and no true minimum. It's the highest point of a path of several stages, not all of which DFT followed.", "reaction_energy_eV": {"rev-vdW-DF2": 0.59, "r²SCAN+rVV10": 0.88, "optB88-vdW": 0.57, "RPBE": 0.3, "range": "0.58 eV, 99% of their mean size (0.31 eV without RPBE)", "signs": "agree"}, "in_rev-vdW-DF2": {"apart": {"Ru(acac)2*": "Ru to 2 Al and 2 Ru; C to 1 Ru (×5); O to 1 Ru (×2); O to 1 Al; O to 1 Al and 1 Ru", "H*": "H to 2 Ru", "Ru(acac)*": "Ru to 2 Al and 2 Ru; C to 1 Ru (×2); O to 2 Al and 1 Ru", "Hacac*": "C to 1 Ru (×3); O to 2 Al and 1 Ru; O to 1 Al"}, "along_the_path": {"before": {"eV_against_the_top_on_the_structures_mesh": -0.93, "parting_Ru1–O15_Å": 2.08, "forming_O7–H30_Å": 0.99, "bonded": "Ru to 2 Al and 1 Ru; C to 1 Ru (×3); C to 1 Al and 1 Ru (×2); O to 1 Ru (×2)"}, "top": {"eV_against_the_top_on_the_structures_mesh": 0.0, "parting_Ru1–O15_Å": 2.44, "forming_O7–H30_Å": 1.0, "bonded": "Ru to 2 Al and 2 Ru; C to 1 Ru (×3); C to 1 Al and 1 Ru (×2); O to 1 Al and 1 Ru; O to 1 Ru"}, "after": {"eV_against_the_top_on_the_structures_mesh": -0.24, "parting_Ru1–O15_Å": 3.16, "forming_O7–H30_Å": 1.0, "bonded": "Ru to 2 Al and 2 Ru; C to 1 Ru (×3); C to 1 Al and 1 Ru (×2); O to 1 Al and 1 Ru; O to 1 Ru"}}, "at_the_top": {"bonds_to_the_slab_Å": {"Ru1–Al(s)": [2.39, 2.7], "Ru1–Ru(s)": [2.55, 2.9], "C6–Ru(s)": [2.18], "C8–Al(s)": [2.23], "C8–Ru(s)": [2.24], "C10–Al(s)": [2.52], "O15–Al(s)": [1.94], "O15–Ru(s)": [2.19], "C22–Ru(s)": [2.29], "C24–Ru(s)": [2.26], "O29–Ru(s)": [2.13]}, "own_bonds_Å": {"C2–C6": 1.52, "C6–O7": 1.38, "C6–C8": 1.48, "C8–C10": 1.5, "C10–C11": 1.51, "C10–O15": 1.37, "C16–C20": 1.5, "Ru1–O21": 1.98, "C20–O21": 1.28, "C20–C22": 1.42, "C22–C24": 1.45, "C24–C25": 1.52, "Ru1–O29": 2.09, "C24–O29": 1.39}, "bader_charge_e": -1.93, "bader_charges_e": {"Ru1": 0.13, "C2": 0.04, "C6": 0.45, "O7": -1.08, "C8": -0.39, "C10": 0.37, "C11": 0.03, "O15": -1.22, "C16": 0.01, "C20": 0.72, "O21": -1.07, "C22": -0.13, "C24": 0.41, "C25": 0.02, "O29": -0.99}, "work_function_eV": {"clean": 4.91, "with_it": 4.29}, "d_band_centre_of_the_bonded_atoms_when_clean_eV": -0.83, "largest_move_of_a_slab_atom_Å": 0.29, "structure_Å": "Ru1 0.00 0.00 1.82; C2 -1.97 -4.89 3.09; H3 -2.83 -5.46 2.71; H4 -2.15 -4.63 4.15; H5 -1.07 -5.53 3.05; C6 -1.75 -3.61 2.31; O7 -0.74 -2.90 2.94; C8 -2.97 -2.94 1.81; H9 -3.85 -3.55 2.08; C10 -3.31 -1.48 1.96; C11 -4.05 -1.09 3.21; H12 -4.97 -1.68 3.32; H13 -3.40 -1.28 4.09; H14 -4.31 -0.02 3.19; O15 -2.36 -0.59 1.56; C16 3.29 2.10 3.54; H17 3.37 1.53 4.48; H18 3.52 3.16 3.71; H19 4.06 1.69 2.85; C20 1.94 1.90 2.93; O21 1.54 0.68 2.87; C22 1.18 3.02 2.47; H23 1.57 3.98 2.81; C24 -0.24 3.02 2.18; C25 -1.07 4.06 2.91; H26 -0.57 5.04 2.91; H27 -1.20 3.73 3.96; H28 -2.07 4.18 2.48; O29 -0.97 1.84 2.07; H30 -0.33 -2.26 2.29; Al(s) 0.96 0.92 -0.17; Al(s) -1.54 -1.06 -0.13; Ru(s) -1.52 1.71 0.02; Ru(s) 0.89 -1.66 0.10; Ru(s) -1.67 -3.66 0.14; Al(s) -4.07 -2.70 -0.11; Ru(s) -3.99 -0.15 0.17; Ru(s) 0.85 3.44 0.24"}}, "notes": ["Whatever has over nine atoms other than H is in a wider cell than the rest. Each energy is taken against its own cell's clean slab."], "run_times": ["a search for a fragment's poses with the learned potential PET-MAD (141 atoms): 1,500 s on 16 vCPUs (Intel Xeon).", "a search for a step's saddles with the learned potential PET-MAD (142 atoms): 5,050 s on 16 vCPUs (Intel Xeon).", "rev-vdW-DF2 search for a saddle and its ends in our DFT code, with the learned potential PET-MAD choosing the steps (142 atoms): 2,055 s on 16 vCPUs (AMD EPYC).", "rev-vdW-DF2 relaxation of a slab in our DFT code (112 atoms): 59 s on 16 vCPUs (Intel Xeon).", "rev-vdW-DF2 single point on a slab in our DFT code, with a search for lower electronic states, 3 runs (112 to 142 atoms): 66 to 809 s each on 16 vCPUs (AMD EPYC, Intel Xeon).", "r²SCAN+rVV10 single point on a slab in our DFT code, with a search for lower electronic states, 2 runs (112 to 142 atoms): 235 to 1,036 s each on 16 vCPUs (AMD EPYC, Intel Xeon).", "optB88-vdW single point on a slab in our DFT code, with a search for lower electronic states, 2 runs (112 to 142 atoms): 145 s each on 16 vCPUs (Intel Xeon).", "RPBE single point on a slab in our DFT code, with a search for lower electronic states, 2 runs (112 to 142 atoms): 84 to 259 s each on 16 vCPUs (Intel Xeon).", "searches for saddles and their ends with a learned potential, and not DFT (142 atoms): 34 s on one shared H100.", "rev-vdW-DF2 force constants of an adsorbate by finite differences in our DFT code, 5 runs (142 atoms): 874 to 2,154 s each on 16 vCPUs (AMD EPYC, Intel Xeon)."]}